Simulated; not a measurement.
{"formula": "SbO2F", "space_group": "C2/c", "property": "orbital make-up of the electronic states", "method": {"name": "r²SCAN, with Löwdin's projections of the states", "program": "our DFT code", "known_error": "In our tests on 61 crystals, our DFT code and VASP agreed within 0.05 eV on a centre and 1 point on a share nine times in ten, but another choice of orbitals often changes a share by 10 to 60% of itself, and typically moves a centre by 0.1 eV, or by 0.3 for an early metal's d and 0.7 for a metal's p."}, "notes": ["Our DFT code projects the states on free atoms' orbitals, made orthogonal by Löwdin's method, and our own script averages over energy, so counts and shares are approximate.", "A shell's centre is the mean energy of the middle 80% of its filled states, over all its element's atoms, and its marks are the means around their 10% and 90% points. Its count includes its share of the bonds, so a formally empty shell has one too.", "What a shell has below the lowest energy that is counted, as in the 2s bands of N, O and F, is left out, so its count can be short.", "Energies are from the valence-band top, and states are counted down to −12 eV, or −17 for Sb 5s. A shell may have gaps between its marks, so its centre is a mean and needn't be a level. Weight in a distant band can pull a mark far out, and the centre too.", "The shares of the highest filled and the lowest empty state are means over any states that are degenerate with them. Those within 0.3 eV can differ, since a flatter band nearby can outweigh that state.", "The rest of the states lies in shells that aren't named, such as most elements' outer s, or in no orbital, as between the atoms.", "These states are calculated without spin–orbit coupling, which would split Sb 5p.", "The remaining notes are on the crystal's structure and ground state.", "The gap in r²SCAN is typically 20 to 30% too narrow, by our tests."], "caution": "The crystal's structure or ground state is in some doubt; see the notes after the results.", "structure": {"cell": {"a": 9.114, "b": 4.899, "c": 5.252, "beta": 120.86}, "sites": [["Sb", "4c", 0.25, 0.25, 0], ["O", "8f", 0.1867, 0.0707, 0.2545], ["F", "4e", 0, 0.6145, 0.25]], "relaxed_in": "r²SCAN", "starting_structure": "a calculated one from the Materials Project"}, "values": {"filled_shells": {"Sb 5s": {"electrons_per_atom": 0.7, "centre_eV": -8.3, "lower_mark_eV": -10.1, "upper_mark_eV": -3.7}, "Sb 5p": {"electrons_per_atom": 1.0, "centre_eV": -5.0, "lower_mark_eV": -7.7, "upper_mark_eV": -1.8}, "O 2p": {"electrons_per_atom": 5.0, "centre_eV": -1.87, "lower_mark_eV": -6.0, "upper_mark_eV": -0.2}, "F 2p": {"electrons_per_atom": 5.6, "centre_eV": -4.59, "lower_mark_eV": -7.5, "upper_mark_eV": -3.0}}, "shares_within_0.3_eV_of_the_valence_band_top_percent": {"O 2p": 95, "F 2p": 1, "Sb 5p": 1, "Sb 5s": 1, "the rest": 2}, "shares_within_0.3_eV_of_the_conduction_band_bottom_percent": {"Sb 5s": 43, "O 2p": 40, "F 2p": 3, "Sb 5p": 1, "the rest": 13}, "shares_of_the_highest_filled_state_percent": {"O 2p": 97, "F 2p": 1, "the rest": 2}, "shares_of_the_lowest_empty_state_percent": {"Sb 5s": 44, "O 2p": 42, "F 2p": 2, "the rest": 13}}, "ground_state": {"method": "r²SCAN", "program": "our DFT code", "energy_above_hull_meV_per_atom": 40, "magnetic_order": "none"}, "notes_on_the_results": {"notes": ["The remaining notes are on the crystal's structure and ground state.", "The crystal lies 40 meV per atom above another structure of this formula, one from our own calculations in space group P2_1/c, whose strongest bonds, judged by their lengths, form layers."]}, "run_times": {"this_property": ["Our DFT code, r²SCAN single point with density of states (8 atoms, 294 k-points, 2,352-point k-mesh for the density of states): 18 s on 16 vCPUs (AMD EPYC)."]}}